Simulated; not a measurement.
{"formula": "LiCu2PSe4", "space_group": "I-42m", "property": "refractive index and optical absorption", "method": {"name": "r²SCAN by independent particles, moved to HSE06's gap, without excitons, local fields, phonons or spin–orbit coupling", "program": "dft", "known_error": "In our tests on 54 crystals with direct gaps over 1.2 eV, it missed the refractive index measured below the gap by 3% on average, while Abbe numbers were about a quarter too high, and absorption near the edge was often only half the measured."}, "notes": ["Local fields, which are strong in a molecule or a molecular ion, would lower the index most along its bonds, and can halve the birefringence.", "The onsets share the error of HSE06's gap. In our tests on 80 compounds of Cu or Ag, HSE06 missed the measured gap by 0.35 eV on average, and was usually too narrow.", "Coordinates of k are in the reciprocal axes of the conventional cell.", "The remaining notes are on the crystal's structure and ground state.", "r²SCAN puts Cu's and Ag's filled d levels too high, so such a compound's gap is typically 0.6 to 1.1 eV too narrow, and can close."], "caution": "Some of these results are doubtful; see the notes after them.", "values": {"refractive_index_at_long_wavelengths": 2.8, "electronic_permittivity": 7.84, "refractive_index_at_589_nm": 3.42, "refractive_index_at_589_nm_by_polarisation": {"across c": 3.3, "along c": 3.66}, "birefringence_at_long_wavelengths": 0.146, "birefringence_at_589_nm": 0.365, "abbe_number": null, "onset_of_direct_absorption_at_1_per_μm_eV": 1.95, "onset_above_band_gap_eV": 0.06, "onset_of_direct_absorption_at_10_per_μm_eV": 2.33, "direct_absorption_at_589_nm_per_μm": 4.5, "efficiency_of_an_ideal_solar_cell_0.5_μm_thick_by_direct_absorption_percent": 23.0}, "structure": {"cell": {"a": 5.736, "c": 10.322}, "sites": [["Li", "2a", 0, 0, 0], ["Cu", "4d", 0, 0.5, 0.25], ["P", "2b", 0, 0, 0.5], ["Se", "8i", 0.2254, 0.2254, 0.3726]], "relaxed_in": "r²SCAN", "starting_structure": "a calculated one from the Alexandria database"}, "ground_state": {"method": "r²SCAN", "program": "dft", "energy_above_hull_meV_per_atom": 8, "magnetic_order": "none"}, "notes_on_the_results": {"notes": ["Every transition is moved up by 0.78 eV, which makes the least direct gap 1.92 eV, as in HSE06. The band gap in HSE06 is 1.89 eV, and without phonons nothing is absorbed between the two.", "The transition across r²SCAN's least direct gap, at the zone-boundary point k = (0.5, 0.5, 0), is weak: its Kane energy 2|p|²/m is 0.20 eV, as a mean over polarisations (0.30 across c and 0.00 along c). The first transition at that point whose mean Kane energy is 1 eV or more lies 1.27 eV higher.", "The polarisations' onsets lie close together: their spread, from where one reaches 1 per μm to where all do, is 0.05 eV.", "Up to 9 eV, the mean ε₂, smoothed by 0.1 eV, has peaks of 7.3 at 2.6 eV, 12 at 4.0 eV, 7.4 at 6.7 eV and 7.1 at 8.0 eV.", "Light of 589 nm lies above the direct gap, so the index there is the real part of a complex one, which we haven't tested and which can change fast with the wavelength. The mean index rises by 0.1829 from 656 to 486 nm, for an Abbe number of 13.3, which doesn't count, since the crystal absorbs at or near those wavelengths.", "Sunlight (AM1.5G) offers 17.3 mA/cm² above the band gap of 1.89 eV, of which a film 500 nm thick on a mirror, with no reflection at its front, absorbs 15.7. With only the radiative loss of a perfect absorber with that gap, a film's efficiency would be 23.0%."]}, "run_times": {"this_property": ["HSE06 single point with band energies (8 atoms, 5×5×5 k-mesh, bands at 4 k-points): 18 s on 16 vCPUs (AMD EPYC).", "r²SCAN single point with independent-particle optics (8 atoms, 5×5×5 k-mesh, 88 bands, k·p interpolation between the k-points): 44 s on 4 vCPUs (Intel Xeon).", "r²SCAN single point with independent-particle optics (8 atoms, 5×5×5 k-mesh, 1 k-point for the optics, 12 empty bands): 18 s on 4 vCPUs (Intel Xeon).", "Together these used 8.9 vCPU-minutes."]}}